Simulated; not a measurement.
{"formula": "LaNiIn2", "space_group": "Cmcm", "property": "electric field gradients and quadrupole couplings", "method": {"name": "r²SCAN", "program": "our DFT code", "known_error": "In our tests on 74 crystals, 83 quadrupole couplings of various elements lay typically 10% from the measured ones, and within 25% four times in five, though small ones can be far off."}, "notes": ["The gradients are for atoms at rest. Vzz is the tensor's principal value of largest size. A coupling is the size of eQVzz/h, for the isotope's tabulated quadrupole moment Q (Stone, IAEA, INDC(NDS)-0833, 2021).", "Spin–orbit coupling is left out, which can move the gradients at and beside In. In our tests it moved some heavy elements' by next to nothing, and Bi's in Bi₂Se₃ by over half.", "The gradient at Ni is less sure than the known error says. In our repeats of gradients over 0.3 × 10²¹ V/m² that passed our other checks, our DFT code's and VASP's sizes differed by over a quarter at 17 of 48 sites of Ni and 12 of 44 of Ir, against 4% of all others."], "caution": "Some of these results are doubtful; see the notes after them.", "values": {"sites": {"La": {"Vzz_1e21_V_per_m2": 10.5, "asymmetry": 0.51, "isotope": "139La", "quadrupole_coupling_size_MHz": 52.1, "highest_NQR_line_MHz": 10.9}, "Ni": {"Vzz_1e21_V_per_m2": -2.73, "asymmetry": 0.82, "isotope": "61Ni", "quadrupole_coupling_size_MHz": 10.7, "highest_NQR_line_MHz": 5.91}, "In": {"Vzz_1e21_V_per_m2": 9.35, "asymmetry": 0.21, "Vzz_axis": "along b", "isotope": "115In", "quadrupole_coupling_size_MHz": 175, "highest_NQR_line_MHz": 29.0}}}, "structure": {"cell": {"a": 4.393, "b": 11.062, "c": 7.474}, "sites": [["La", "4c", 0, 0.0605, 0.25], ["Ni", "4c", 0, 0.7834, 0.25], ["In", "8f", 0, 0.3457, 0.0525]], "relaxed_in": "r²SCAN", "starting_structure": "a calculated one from the Open Quantum Materials Database"}, "ground_state": {"method": "r²SCAN", "program": "our DFT code", "energy_above_hull_meV_per_atom": 16, "magnetic_order": "none"}, "notes_on_the_results": {"notes": ["By Löwdin's projections, In's p orbital along the axis of Vzz holds 0.70 electrons, and the two across it 0.80 each on average. These counts move charge from anions to cations, so they compare only between sites with like neighbours, and to about 0.03 electron. In our tests an imbalance of under 0.2 electron followed the gradient poorly.", "At La and Ni, a coarser mesh of k-points may change the gradient by up to a quarter, or by 0.04 × 10²¹ V/m² where it is small.", "Where the asymmetry is near 1, Vzz's sign and axis say little.", "The remaining notes are on the crystal's structure and ground state.", "Another structure of this formula, one built by analogy with a form of CeNiIn₂, in space group Cmcm too but with its atoms arranged differently, lies 7 meV per atom below the crystal."]}, "run_times": {"this_property": ["Our DFT code, r²SCAN single point with electric field gradients, 2 runs (8 atoms): 14 s (960 k-points) and 38 s (2,240 k-points) on 16 vCPUs (AMD EPYC).", "Our DFT code, r²SCAN single point (8 atoms, 540 k-points): 45 s on 4 vCPUs (AMD EPYC).", "Together these used 17 vCPU-minutes."]}}